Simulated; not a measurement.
{"formula": "La2IrPdP2", "space_group": "P-6m2", "property": "Mössbauer parameters", "of": {"nucleus": "193Ir"}, "method": {"name": "r²SCAN", "program": "dft", "known_error": "These runs use's own PAW data, which differ from the ground state's."}, "notes": ["Spin–orbit coupling is left out, which can move the gradients at and beside Ir. In our tests it moved some heavy elements' by next to nothing, and Bi's in Bi₂Se₃ by over half."], "structure": {"cell": {"a": 4.175, "c": 8.342}, "sites": [["La", "2g", 0, 0, 0.2445], ["Ir", "1c", "1/3", "2/3", 0], ["Pd", "1f", "2/3", "1/3", 0.5], ["P", "1d", "1/3", "2/3", 0.5], ["P", "1e", "2/3", "1/3", 0]], "relaxed_in": "r²SCAN", "starting_structure": "a calculated one from the Open Quantum Materials Database"}, "values": {"sites": {"Ir": {"isomer_shift_mm_per_s": 0.43, "quadrupole_splitting_mm_per_s": 5.58, "Vzz_1e21_V_per_m2": 36.2, "asymmetry": 0, "Vzz_axis": "along c"}}}, "ground_state": {"method": "r²SCAN", "program": "dft", "energy_above_hull_meV_per_atom": 34, "magnetic_order": "none"}, "notes_on_the_results": {"notes": ["The parameters are for atoms at rest. Velocities are for the γ ray of 73 keV. The splitting has the sign of eQVzz, for the ground level's tabulated quadrupole moment Q of +751 mb (Stone, IAEA, INDC(NDS)-0833, 2021).", "By Löwdin's projections in the DFT code, Ir's d orbitals hold 8.13 electrons, and dxy + dx²−y² − (dxz + dyz)/2 − dz² is −0.18, with z along the axis of Vzz. These counts move charge from anions to cations, so they compare only between sites with like neighbours, and to about 0.03 electron. A positive imbalance makes Vzz more positive, but uneven p orbitals, which aren't counted, often outweigh it.", "The isomer shift is against Ir metal, from the density at the nucleus by a straight line that is fitted to the measured shifts of 7 sites. So few sites make the known error itself unsure, and five of them are complex ions, which we calculated in salts of our own choice."]}, "run_times": {"this_property": ["r²SCAN single point with electric field gradients (6 atoms, 4,000 k-points): 43 s on 4 vCPUs (Intel Xeon).", "r²SCAN single point with electric field gradients on a coarser k-mesh as a check (6 atoms, 1,800 k-points): 52 s on 4 vCPUs (Intel Xeon).", "r²SCAN single point (6 atoms, 864 k-points): 22 s on 4 vCPUs (AMD EPYC).", "Together these used 7.8 vCPU-minutes."]}}